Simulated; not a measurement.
{"formula": "La2Ni4CuP3", "space_group": "P-4m2", "property": "relaxed structure and formation energy", "method": {"name": "r²SCAN", "program": "dft", "known_error": "On compounds other than oxides and halides in our tests, it missed measured formation enthalpies by 0.06 eV per atom and volumes by 1.6% on average. Its competing phases and elements may have used any of our builds. Put on one zero, their energies agreed within 0.13 meV per atom in nine of ten, but about one magnetic run in fifty ended in another state."}, "notes": ["A learned potential took the relaxation's first steps, and DFT finished it. No distortion of lower symmetry was looked for, except any that an order of spins or orbitals brings, so the crystal may be unstable against one.", "The hull is built from a list of measured and predicted phases of these elements, in the same method. Most of those were relaxed by a learned potential and then loosely by DFT, which in a few left the potential's cell as it was.", "In our tests the cohesive energies of 22 transition metals missed by 0.4 eV per atom on average, and a compound carries its elements' errors in proportion.", "The states at the Fermi level are averaged over about 0.1 eV.", "A label such as Ni1 counts that element's sites, in the structure's order.", "Our list of phases has no other structure of this formula, so none was compared."], "structure": {"cell": {"a": 4.057, "c": 9.333}, "sites": [["La", "2g", 0, 0.5, 0.2481], ["Ni", "1a", 0, 0, 0], ["Ni", "1b", 0.5, 0.5, 0], ["Ni", "2g", 0, 0.5, 0.6226], ["Cu", "1c", 0.5, 0.5, 0.5], ["P", "1d", 0, 0, 0.5], ["P", "2g", 0, 0.5, 0.8726]], "relaxed_in": "r²SCAN", "before_relaxation": {"source": "a calculated one from the Alexandria database", "space_group": "P-4m2", "cell": {"a": 4.071, "c": 9.375}, "sites": [["La", "2g", 0, 0.5, 0.2482], ["Ni", "1a", 0, 0, 0], ["Ni", "1b", 0.5, 0.5, 0], ["Ni", "2g", 0, 0.5, 0.6247], ["Cu", "1c", 0.5, 0.5, 0.5], ["P", "1d", 0, 0, 0.5], ["P", "2g", 0, 0.5, 0.8719]]}}, "values": {"formation_energy_eV_per_atom": -0.912, "energy_above_hull_meV_per_atom": 51, "cohesive_energy_eV_per_atom": 4.96, "band_gap_eV": 0.0, "states_at_fermi_level_per_eV_per_atom": 0.48, "unenhanced_sommerfeld_coefficient_mJ_per_K2_per_mol_of_atoms": 1.13, "density_g_per_cm3": 7.23, "volume_Å3_per_atom": 15.36, "magnetic_order": "none", "dimensions_of_bonding": 3, "is_polar": false, "nearest_neighbours_Å": {"Ni–Cu": 2.33, "Ni–P": 2.33, "La–Ni": 3.08}, "neighbours": {"La": "8 Ni (4 at 3.08 and 4 at 3.11 Å), 6 P (4 at 3.08 and 2 at 3.10 Å) and 2 Cu at 3.10 Å [LaP₆ trigonal prism; 1 more P at 3.50 Å]", "Ni1 and Ni2": "4 P at 2.35 Å, 4 Ni at 2.87 Å and 4 La at 3.08 Å [NiP₄ tetrahedron, angles 105 to 119°]", "Ni3": "2 Cu at 2.33 Å, 3 P at 2.33 Å and 4 La at 3.11 Å", "Cu": "4 Ni at 2.33 Å, 4 P at 2.87 Å and 4 La at 3.10 Å", "P1": "4 Ni at 2.33 Å, 4 Cu at 2.87 Å and 4 La at 3.10 Å", "P2": "5 Ni (1 at 2.33 and 4 at 2.35 Å) and 4 La at 3.08 Å"}, "lowest_mixture_of_other_formulas": [{"formula": "LaNi5P3", "space_group": "Cmcm", "share_of_atoms": 0.45, "formation_energy_eV_per_atom": -0.864, "structure_is_from": "the Materials Project"}, {"formula": "LaNiP", "space_group": "P6_3/mmc", "share_of_atoms": 0.45, "formation_energy_eV_per_atom": -1.277}, {"formula": "Cu", "share_of_atoms": 0.1}], "energy_above_that_mixture_meV_per_atom": 51}, "notes_on_the_results": {"notes": ["Through its 6 P, La shares faces with 2 La, edges with 2 La, 9 Ni and 2 Cu, and corners with 8 La (La–P–La 125 to 137°), 10 Ni and 4 Cu. Through their 4 P, Ni1 and Ni2 each share edges with 4 La and 4 Ni, and corners with 8 La and 8 Ni (Ni–P–Ni 119 to 120°). Through its 3 P, Ni3 shares edges with 5 La and 2 Cu, and corners with 2 La, 10 Ni (Ni–P–Ni 104 to 121°) and 4 Cu. Through its 4 P, Cu shares edges with 4 La, 4 Ni and 4 Cu, and corners with 8 La, 8 Ni and 4 Cu (Cu–P–Cu 180°).", "The formation energy is relative to double hcp La, ferromagnetic fcc Ni, fcc Cu and black P (measured enthalpies usually start from red P or else from white P, which lies higher).", "No lower state came from starting with parallel or opposed spins."]}, "run_times": {"relaxation_and_ground_state": ["The learned potential PET-OMat, first guess at the structure, which DFT may not use (10 atoms): 10 s on 4 vCPUs (AMD EPYC).", "r²SCAN single point, 10 runs: from 14 s (10 atoms, 64 k-points, spin-polarised) to 62 s (20 atoms, 100 k-points, spin-polarised, light settings) on 4 vCPUs (AMD EPYC), summing to 4.1 min.", "r²SCAN single point, 2 runs (20 atoms, spin-polarised, light settings): 21 s (108 k-points) and 30 s (128 k-points) on 16 vCPUs (AMD EPYC).", "r²SCAN relaxation (10 atoms, 256 k-points, 5 steps): 25 s on 4 vCPUs (AMD EPYC).", "r²SCAN single point with band energies (10 atoms, 294 k-points, bands at 148 k-points): 14 s on 16 vCPUs (AMD EPYC).", "Together these used 36 vCPU-minutes."]}}